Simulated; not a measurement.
{"formula": "Ta5GeB2", "space_group": "I4/mcm", "property": "vacancy", "of": {"defect": "Ta vacancy", "site": ["Ta", "4c", 0, 0, 0], "charge": 0}, "method": {"name": "r²SCAN supercell, relaxed in a fixed cell", "program": "dft", "known_error": "In 25 pure metals the vacancy's energy was 0.3 eV from the measured one on average and up to 1.1 eV off; no alloy or metallic compound was checked, and of magnetic compounds only two oxides, whose O vacancies were 0.3 and 0.9 eV too high."}, "notes": ["It is in a supercell of 80 atoms that repeats every 11.5 Å.", "In the compound the chemical potential of Ta is at most its element's, and wherever it is lower, the vacancy costs less by as much.", "An element's sites are numbered in the order in which the structure lists them.", "The values leave out spin–orbit coupling."], "values": {"formation_energy_with_its_atom_put_in_its_element_eV": 2.85, "the_same_with_no_atom_moved_eV": 3.56, "element_as": "bcc Ta (space group Im-3m)", "change_of_net_moment_muB": 0.0}, "structure": {"cell": {"a": 6.248, "c": 11.614}, "sites": [["Ta", "4c", 0, 0, 0], ["Ta", "16l", 0.166, 0.666, 0.1373], ["Ge", "4a", 0, 0, 0.25], ["B", "8h", 0.3803, 0.8803, 0]], "relaxed_in": "r²SCAN", "starting_structure": "a calculated one from the Materials Project"}, "ground_state": {"method": "r²SCAN", "program": "dft", "energy_above_hull_meV_per_atom": 0, "magnetic_order": "none"}, "notes_on_the_results": {"notes": ["Of the sites that DFT relaxed, the cheapest is Ta1.", "Relaxing moves the nearest atoms: 4 B by 0.07 Å outwards; 8 Ta by 0.12 Å inwards; 2 Ge by 0.06 Å outwards.", "A learned potential (PET-OMat) gave DFT its first guesses, and found no other low minimum by pushing the atoms around this vacancy. Also relaxed: Ta2, 1.65 eV higher (its largest move is Ta's 0.15 Å). That comparison is only on the relaxation's coarser k-points."]}, "run_times": {"this_property": ["The learned potential PET-OMat, relaxations of a supercell with a vacancy (79 atoms, 2 defect positions): 40 s on 16 vCPUs (AMD EPYC).", "r²SCAN relaxation in a fixed cell, 3 runs (3×3×3 k-mesh): from 29 s (80 atoms, 4 steps) to 3.0 min (79 atoms, 7 steps) on 16 vCPUs (AMD EPYC), summing to 4.1 min.", "r²SCAN single point, 8 runs: from 17 s (16 atoms, 625 k-points) to 3.2 min (79 atoms, 3×3×3 k-mesh, spin-polarised) on 16 vCPUs (AMD EPYC), summing to 10 min.", "r²SCAN single point (16 atoms, 135 k-points): 15 s on 4 vCPUs (AMD EPYC).", "Together these used 4.1 vCPU-hours.", "Its runs, timed or not, include those on the perfect crystal, but not any shared ones behind its element's energy."]}}